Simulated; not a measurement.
{"formula": "CuCoRhS4", "space_group": "P4_122", "property": "relaxed structure and formation energy", "method": {"name": "r²SCAN", "program": "dft", "known_error": "On compounds other than oxides and halides in our tests, it missed measured formation enthalpies by 0.06 eV per atom and volumes by 1.6% on average. Its competing phases and elements may have used any of our builds. Put on one zero, their energies agreed within 0.13 meV per atom in nine of ten, but about one magnetic run in fifty ended in another state."}, "notes": ["A learned potential took the relaxation's first steps, and DFT finished it. No distortion of lower symmetry was looked for, except any that an order of spins or orbitals brings, so the crystal may be unstable against one.", "The hull is built from a list of measured and predicted phases of these elements, in the same method. Most of those were relaxed by a learned potential and then loosely by DFT, which in a few left the potential's cell as it was.", "In our tests the cohesive energies of 22 transition metals missed by 0.4 eV per atom on average, and a compound carries its elements' errors in proportion.", "The states at the Fermi level are averaged over about 0.1 eV.", "A label such as S1 counts that element's sites, in the structure's order.", "Our list of phases has no other structure of this formula, so none was compared."], "values": {"formation_energy_eV_per_atom": -0.542, "energy_above_hull_meV_per_atom": 4, "cohesive_energy_eV_per_atom": 4.24, "band_gap_eV": 0.0, "states_at_fermi_level_per_eV_per_atom": 0.61, "unenhanced_sommerfeld_coefficient_mJ_per_K2_per_mol_of_atoms": 1.44, "density_g_per_cm3": 5.27, "volume_Å3_per_atom": 15.91, "magnetic_order": "none", "dimensions_of_bonding": 3, "is_polar": false, "nearest_neighbours_Å": {"Co–S": 2.25, "Cu–S": 2.26, "Rh–S": 2.34}, "neighbours": {"Cu": "4 S at 2.26 Å [CuS₄ tetrahedron]", "Co": "6 S (2 at 2.25, 2 at 2.26 and 2 at 2.29 Å) [CoS₆ octahedron, angles 85 to 96°]", "Rh": "6 S (2 at 2.34, 2 at 2.35 and 2 at 2.37 Å) [RhS₆ octahedron, angles 83 to 98°]", "S1": "2 Co at 2.25 and 2.26 Å, 1 Cu at 2.26 Å and 1 Rh at 2.34 Å", "S2": "1 Cu at 2.26 Å, 1 Co at 2.29 Å and 2 Rh at 2.35 and 2.37 Å"}, "shortest_distances_of_other_pairs_Å": {"Co–Co": 3.32, "Co–Rh": 3.4, "Rh–Rh": 3.48, "Cu–Rh": 3.93, "Cu–Co": 3.94}, "lowest_mixture_of_other_formulas": [{"formula": "CuCo2S4", "space_group": "Fd-3m", "share_of_atoms": 0.5, "formation_energy_eV_per_atom": -0.516, "structure_is_from": "the Materials Project"}, {"formula": "CuRh2S4", "space_group": "Fd-3m", "share_of_atoms": 0.5, "formation_energy_eV_per_atom": -0.576, "structure_is_from": "the Materials Project"}], "energy_above_that_mixture_meV_per_atom": 4}, "structure": {"cell": {"a": 6.802, "c": 9.626}, "sites": [["Cu", "4c", 0.2527, 0.2527, 0.375], ["Co", "4a", 0, 0.2381, 0], ["Rh", "4b", 0.5, 0.2381, 0], ["S", "8d", 0.0131, 0.2409, 0.7651], ["S", "8d", 0.2412, 0.4718, 0.9936]], "relaxed_in": "r²SCAN", "before_relaxation": {"source": "a calculated one from the Open Quantum Materials Database", "space_group": "P4_122", "cell": {"a": 6.834, "c": 9.64}, "sites": [["Cu", "4c", 0.2463, 0.2463, 0.375], ["Co", "4a", 0, 0.2465, 0], ["Rh", "4b", 0.5, 0.2473, 0], ["S", "8d", 0.021, 0.24, 0.7663], ["S", "8d", 0.2395, 0.4756, 0.9948]]}}, "notes_on_the_results": {"notes": ["Through its 4 S, Cu shares corners with 6 Co and 6 Rh. Through its 6 S, Co shares edges with 2 Co and 4 Rh, and corners with 6 Cu. Through its 6 S, Rh shares edges with 4 Co and 2 Rh, and corners with 6 Cu.", "The formation energy is relative to fcc Cu, ferromagnetic fcc Co (lower in r²SCAN than its usual form), fcc Rh and orthorhombic S₈.", "No lower state came from starting with parallel or opposed spins.", "Its Fermi level lies about 0.3 eV below a gap of about 0.8 eV, with 4 holes between them for every 28 atoms."]}, "run_times": {"relaxation_and_ground_state": ["The learned potential PET-OMat, first guess at the structure, which DFT may not use (28 atoms): 12 s on 4 vCPUs (AMD EPYC).", "r²SCAN single point, 2 runs (28 atoms): 86 s (36 k-points, spin-polarised) and 98 s (96 k-points, light settings) on 4 vCPUs (Intel Xeon).", "r²SCAN single point, 24 runs: from 19 s (28 atoms, 96 k-points, spin-polarised, light settings) to 3.1 min (56 atoms, 48 k-points, spin-polarised, light settings) on 16 vCPUs, summing to 34 min.", "r²SCAN relaxation (28 atoms, 96 k-points, 6 steps): 45 s on 16 vCPUs (Intel Xeon).", "r²SCAN single point with band energies (28 atoms, 96 k-points, bands at 78 k-points): 2.0 min on 16 vCPUs (Intel Xeon).", "Together these used 10 vCPU-hours."]}}